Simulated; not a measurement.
{"formula": "TaNb6Rh", "space_group": "Amm2", "property": "orbital make-up of the electronic states", "method": {"name": "r²SCAN, with Löwdin's projections of the states", "program": "our DFT code", "known_error": "In our tests on 61 crystals, our DFT code and VASP agreed within 0.05 eV on a centre and 1 point on a share nine times in ten, but another choice of orbitals often changes a share by 10 to 60% of itself, and typically moves a centre by 0.1 eV, or by 0.3 for an early metal's d and 0.7 for a metal's p."}, "notes": ["Our DFT code projects the states on free atoms' orbitals, made orthogonal by Löwdin's method, and our own script averages over energy, so counts and shares are approximate.", "A shell's centre is the mean energy of the middle 80% of its filled states, over all its element's atoms, and its marks are the means around their 10% and 90% points. Its count includes its share of the bonds, so a formally empty shell has one too.", "Energies are from the Fermi level, and states are counted down to −12 eV, or −17 for Ta 5d and Nb 4d. A shell may have gaps between its marks, so its centre is a mean and needn't be a level. Weight in a distant band can pull a mark far out, and the centre too.", "Densities of states are of both spins, and are converged to about 5%, except beside narrow peaks and in dips. Those at the Fermi level are averaged over about 0.1 eV, so beside a steep edge they take in its tail.", "The rest of the states lies in shells that aren't named, such as most elements' outer s, or in no orbital, as between the atoms. Most metals' empty p shells aren't projected on, so their neighbours' counts and shares take in part of that weight.", "These states are calculated without spin–orbit coupling, which would split Ta 5d."], "structure": {"cell": {"a": 3.294, "b": 9.209, "c": 9.168}, "sites": [["Ta", "2a", 0, 0, 0], ["Nb", "2a", 0, 0, 0.494], ["Nb", "2b", 0.5, 0, 0.7476], ["Nb", "4d", 0, 0.249, 0.2459], ["Nb", "4e", 0.5, 0.2483, 0.496], ["Rh", "2b", 0.5, 0, 0.2436]], "relaxed_in": "r²SCAN", "starting_structure": "a calculated one from the Alexandria database"}, "values": {"filled_shells": {"Ta 5d": {"electrons_per_atom": 3.9, "centre_eV": -2.02, "lower_mark_eV": -4.0, "upper_mark_eV": -0.4}, "Nb 4d": {"electrons_per_atom": 4.2, "centre_eV": -1.88, "lower_mark_eV": -3.8, "upper_mark_eV": -0.4}, "Rh 4d": {"electrons_per_atom": 8.2, "centre_eV": -3.17, "lower_mark_eV": -4.3, "upper_mark_eV": -1.3}}, "states_at_the_fermi_level_per_eV_per_atom": 0.68, "mean_states_per_eV_per_atom_in_ranges_from_the_fermi_level": {"−1.5 to 0 eV": 1.26, "−0.3 to 0 eV": 0.9, "0 to 0.3 eV": 0.61, "0 to 1.5 eV": 0.74}, "shares_at_the_fermi_level_percent": {"Nb 4d": 68, "Ta 5d": 10, "Rh 4d": 5, "the rest": 17}, "states_at_the_fermi_level_per_eV_per_atom_of_its_element": {"Ta 5d": 0.56, "Nb 4d": 0.62, "Rh 4d": 0.27}}, "ground_state": {"method": "r²SCAN", "program": "our DFT code", "energy_above_hull_meV_per_atom": 0, "magnetic_order": "none"}, "notes_on_the_results": {"notes": ["Within 1.5 eV of the Fermi level the density of states, per eV and atom and averaged over about 0.1 eV, is highest (1.46) at −1.30 eV. Within 1.5 eV of the Fermi level it is lowest (0.59) at +0.20 eV."]}, "run_times": {"this_property": ["Our DFT code, r²SCAN single point with density of states (8 atoms, 396 k-points, 2,000-point k-mesh for the density of states): 32 s on 16 vCPUs (AMD EPYC)."]}}